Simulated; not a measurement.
{"formula": "SrMg4In8", "space_group": "I4/mmm", "property": "plasma frequency and Fermi velocity", "method": {"name": "r²SCAN", "program": "The DFT code and BoltzTraP2 26.3.1", "known_error": "In our tests on 28 metals, its plasma frequencies missed the measured ones by 13% in the median and were mostly too high, most of all in the magnets Fe and FeSn, at 1.7 and 2.6 times the measured."}, "notes": ["BoltzTraP2 interpolated the bands from 2905 irreducible k-points. The sums over the Fermi surface are at 300 K, without spin–orbit coupling. The plasma frequency is Drude's, unscreened. All electrons are taken to have one mean free path λ, which isn't calculated. Correlations that make electrons heavier are left out."], "values": {"plasma_frequency_eV": 6.05, "rms_fermi_velocity_1e5_m_per_s": 9.76, "resistivity_times_mean_free_path_1e-16_ohm_m2": 13.8, "lowest_plasma_frequency_eV": 6.01, "highest_plasma_frequency_eV": 6.07, "resistivity_times_mean_free_path_along_best_axis_1e-16_ohm_m2": 13.3, "resistivity_times_mean_free_path_along_worst_axis_1e-16_ohm_m2": 14.0}, "structure": {"cell": {"a": 10.243, "c": 6.253}, "sites": [["Sr", "2a", 0, 0, 0], ["Mg", "8f", 0.25, 0.25, 0.25], ["In", "8i", 0.3465, 0, 0], ["In", "8j", 0.2796, 0.5, 0]], "relaxed_in": "r²SCAN", "starting_structure": "a calculated one from the Alexandria database"}, "ground_state": {"method": "r²SCAN", "program": "dft", "energy_above_hull_meV_per_atom": 26, "magnetic_order": "none"}, "notes_on_the_results": {"notes": ["The plasma frequency is 6.07 eV in the ab plane and 6.01 along c, with a root mean square of 6.05. On their own k-mesh, these sums have 0.37 states per eV and atom at the Fermi level.", "The resistivity times λ is 14.0 × 10⁻¹⁶ Ω m² in the ab plane and 13.3 along c, with a harmonic mean of 13.8."]}, "run_times": {"this_property": ["r²SCAN single point with band energies, 12 runs (13 atoms, 160 k-points): from 8 s (bands at 36 k-points) to 54 s (bands at 1,453 k-points) on 16 vCPUs (AMD EPYC), summing to 5.3 min.", "BoltzTraP2, band interpolation and Boltzmann transport, 6 runs (13 atoms, 8 bands): from 8 s (36 irreducible k-points) to 1.9 min (2,905 irreducible k-points) on 4 vCPUs (AMD EPYC), summing to 3.4 min.", "Together these used 99 vCPU-minutes."]}}